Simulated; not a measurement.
{"material": "amorphous Hf₂La₂O₇ on Si", "family": "amorphous insulators on silicon, germanium and other cubic channels", "design": {"channel": "Si", "host": "Hf", "guest": "La", "share": 0.5, "nitrogen": 0}, "what": "one periodic stack of amorphous Hf₂La₂O₇ and Si(001), with two interfaces", "formula": "Hf20La20O86Si88", "method": "A stack is periodic, with two abrupt interfaces on Si(001), and has no native oxide, interlayer, hydrogen or fixed charge. The insulator has just enough extra anions to take the electrons of the faces' cut bonds. The insulator was melted and quenched between the faces by the learned potential PET-MAD, with every mass set to 25 u, under restraints that keep the channel whole, its back bonds free of anions, the anions apart and the film unpolarised. Then r²SCAN relaxed it for up to about eight steps at one k-point, with the channel's inner planes held, and lined up the two sides by the potentials at their atoms. The insulator's edges are medians over 6 cells of the glass alone, which PET-MAD quenched and r²SCAN relaxed. They are from PBE0 with 1/ε∞ of exact exchange, in one snapshot of PET-MAD's zero-point and 300 K vibrations. The channel's edges are HSE06's at r²SCAN's lattice, with the valence edge raised as spin–orbit coupling raises r²SCAN's. The code is our DFT code, but for the channel's lattice and spin–orbit shift and the glass's ε∞, which are VASP's.", "check_against_measurements": {"summary": "This method failed its check, against internal photoemission from one group on 12 channels and photoemission from seven groups on silicon. Between channels, a change in the insulator's conduction edge over the channel's valence edge was 0.68 eV off (root mean square), where 0.5 was allowed and predicting no change gives 0.70. A change of insulator was 0.69 eV off for electrons, against 0.64, and 0.87 for holes, against 0.92. Without silica, both were about twice as far off as predicting no change. Against internal photoemission, the conduction edges of insulators other than silica lay 0.5 eV too low on silicon, on average, and 0.5 eV too high on germanium. Barriers for holes were 0.7 eV too high on average, and Al₂O₃'s and HfO₂'s on silicon 0.9 to 2.3 eV too high. Nine of the alloy channels weren't compared, SiGe among them. The channel's gap, which the barrier for electrons subtracts, is unchecked, as are the density, the permittivity and the bonds.", "properties": {}}, "caveats": ["The potential feels no long-range field, and it sets where the ions near the interface end up, and so the interface's dipole. Melting eight pairs again in r²SCAN moved their mean barriers by up to 0.7 eV, and the standard errors leave that out.", "A stack has a gap if r²SCAN gives it over 0.3 eV at its one k-point. The others are averaged in, and the mean is unsound if they are the majority.", "By our own rule, a cell is partly crystallised if its cations' strongest Bragg peak is over half a perfect crystal's. Glassy ones have 0.15 to 0.4 of it, and some lie between.", "The hybrid's gaps of these glasses can miss those of real films by about 2 eV either way. Silica's is 9.9 eV against a measured 8.9 (Afanas'ev and Stesmans, 2000)."], "against_photoemission": "This very pair wasn't compared. In the check's Al₂Hf₂O₇ on Si, the insulator's conduction edge over the channel's valence edge is 0.76 eV below one group's measured value, and the barrier for holes is 1.77 eV above one group's measured value. In the check's AlLaO₃ on Si, the insulator's conduction edge over the channel's valence edge is within 0.1 eV of one group's measured value, and the barrier for holes is 0.36 eV above what follows from that group's gap of the insulator. In the check's HfO₂ on Si, the insulator's conduction edge over the channel's valence edge is 0.65 eV below the median of 3 series of measurements (whose values span 0.1 eV), and the barrier for holes is 1.12 eV above the median of 6 series of measurements (whose values span 0.6 eV). In the check's Hf₀.₇Si₀.₃O₂ on Si, the insulator's conduction edge over the channel's valence edge is 0.37 eV below the median of 2 series of measurements (whose values span 0.5 eV), and the barrier for holes is 1.20 eV above the median of 2 series of measurements (whose values span 0.6 eV). In the check's Hf₀.₉Si₀.₁O₂ on Si, the insulator's conduction edge over the channel's valence edge is 0.25 eV below one group's measured value, and the barrier for holes is 0.63 eV above one group's measured value. In the check's LaLuO₃ on Si, the insulator's conduction edge over the channel's valence edge is 0.12 eV below one group's measured value, and the barrier for holes is 0.21 eV above what follows from that group's gap of the insulator. In the check's LaScO₃ on Si, the insulator's conduction edge over the channel's valence edge is 0.18 eV below one group's measured value, and the barrier for holes is within 0.1 eV of what follows from that group's gap of the insulator. This design may miss by another amount.", "this_stack": {"electron_barrier_ev": 1.383, "hole_barrier_ev": 3.264, "r2scan_gap_at_one_k_point_ev": 1.244}, "mean_of_all_stacks": {"electron_barrier_ev": 1.692, "hole_barrier_ev": 2.958, "percent_with_a_gap": 90.0}, "partly_crystallised": false, "strongest_bragg_peak_of_the_cations": 0.33, "mean_atom_of_the_channel_faces": {"bonds_to_insulator_anions": 2.0, "bonds_to_insulator_cations": 0.0, "bonds_along_the_face": 0.0, "share_with_under_four_bonds": 0.0}, "largest_force_left_ev_angstrom": 0.243, "quench_ps": 13.8, "structure_from_learned_potential": {"lattice_angstrom": [[10.88, 0.0, 0.0], [0.0, 10.88, 0.0], [0.0, 0.0, 31.334]], "sites_fractional": [["Si", 0.0321, 0.016, 0.4343], ["Si", 0.2405, 0.2273, 0.4373], ["Si", 0.9728, 0.4847, 0.4359], ["Si", 0.2681, 0.7631, 0.431], ["Si", 0.4798, 0.9642, 0.4368], ["Si", 0.7681, 0.2664, 0.4346], ["Si", 0.5247, 0.5178, 0.4351], ["Si", 0.7271, 0.7357, 0.4357], ["Si", 0.1269, 0.3748, 0.3948], ["Si", 0.3815, 0.1198, 0.3943], ["Si", 0.1321, 0.8776, 0.3888], ["Si", 0.3803, 0.6212, 0.3909], ["Si", 0.6294, 0.3759, 0.391], ["Si", 0.8788, 0.1216, 0.3936], ["Si", 0.6218, 0.8715, 0.3903], ["Si", 0.8732, 0.6294, 0.3923], ["Si", 0.0007, 0.2502, 0.349], ["Si", 0.2552, 0.0041, 0.3468], ["Si", 0.001, 0.7516, 0.3482], ["Si", 0.2494, 0.4986, 0.349], ["Si", 0.5011, 0.2494, 0.3492], ["Si", 0.7508, 0.0002, 0.349], ["Si", 0.4996, 0.7476, 0.3463], ["Si", 0.7516, 0.5021, 0.3473], ["Si", 0.125, 0.125, 0.3038], ["Si", 0.375, 0.375, 0.3038], ["Si", 0.125, 0.625, 0.3038], ["Si", 0.375, 0.875, 0.3038], ["Si", 0.625, 0.125, 0.3038], ["Si", 0.875, 0.375, 0.3038], ["Si", 0.625, 0.625, 0.3038], ["Si", 0.875, 0.875, 0.3038], ["Si", 0.0, 0.0, 0.2604], ["Si", 0.25, 0.25, 0.2604], ["Si", 0.0, 0.5, 0.2604], ["Si", 0.25, 0.75, 0.2604], ["Si", 0.5, 0.0, 0.2604], ["Si", 0.75, 0.25, 0.2604], ["Si", 0.5, 0.5, 0.2604], ["Si", 0.75, 0.75, 0.2604], ["Si", 0.125, 0.375, 0.217], ["Si", 0.375, 0.125, 0.217], ["Si", 0.125, 0.875, 0.217], ["Si", 0.375, 0.625, 0.217], ["Si", 0.625, 0.375, 0.217], ["Si", 0.875, 0.125, 0.217], ["Si", 0.625, 0.875, 0.217], ["Si", 0.875, 0.625, 0.217], ["Si", 0.0, 0.25, 0.1736], ["Si", 0.25, 0.0, 0.1736], ["Si", 0.0, 0.75, 0.1736], ["Si", 0.25, 0.5, 0.1736], ["Si", 0.5, 0.25, 0.1736], ["Si", 0.75, 0.0, 0.1736], ["Si", 0.5, 0.75, 0.1736], ["Si", 0.75, 0.5, 0.1736], ["Si", 0.125, 0.125, 0.1302], ["Si", 0.375, 0.375, 0.1302], ["Si", 0.125, 0.625, 0.1302], ["Si", 0.375, 0.875, 0.1302], ["Si", 0.625, 0.125, 0.1302], ["Si", 0.875, 0.375, 0.1302], ["Si", 0.625, 0.625, 0.1302], ["Si", 0.875, 0.875, 0.1302], ["Si", 0.0006, 0.0037, 0.0865], ["Si", 0.2457, 0.2479, 0.0887], ["Si", 0.9982, 0.5036, 0.086], ["Si", 0.2471, 0.7483, 0.0864], ["Si", 0.5046, 0.9967, 0.087], ["Si", 0.7447, 0.2527, 0.0851], ["Si", 0.5002, 0.5005, 0.085], ["Si", 0.7478, 0.7491, 0.0854], ["Si", 0.117, 0.3663, 0.045], ["Si", 0.3688, 0.1178, 0.048], ["Si", 0.1242, 0.8762, 0.0435], ["Si", 0.3694, 0.6228, 0.0418], ["Si", 0.621, 0.3765, 0.0381], ["Si", 0.8714, 0.1258, 0.0431], ["Si", 0.6217, 0.8704, 0.0403], ["Si", 0.8757, 0.6296, 0.0406], ["Si", 0.9703, 0.2712, 0.9987], ["Si", 0.2733, 0.9745, 0.001], ["Si", 0.9764, 0.7843, 0.999], ["Si", 0.2565, 0.4717, 0.0034], ["Si", 0.4614, 0.2583, 0.003], ["Si", 0.7647, 0.9861, 0.9996], ["Si", 0.4747, 0.7629, 0.9966], ["Si", 0.7721, 0.489, 0.9957], ["O", 0.0023, 0.5341, 0.485], ["O", 0.7192, 0.6971, 0.5733], ["O", 0.7525, 0.0295, 0.7784], ["O", 0.1557, 0.1612, 0.698], ["O", 0.9607, 0.1487, 0.8225], ["Hf", 0.4245, 0.356, 0.6458], ["O", 0.5771, 0.1298, 0.5576], ["O", 0.5461, 0.9882, 0.4814], ["O", 0.9845, 0.7651, 0.5459], ["O", 0.5849, 0.5394, 0.8651], ["O", 0.7075, 0.0585, 0.959], ["Hf", 0.4839, 0.0799, 0.61], ["O", 0.1231, 0.1325, 0.4492], ["O", 0.8697, 0.8856, 0.9837], ["Hf", 0.002, 0.2655, 0.7061], ["O", 0.2535, 0.7501, 0.5603], ["La", 0.6108, 0.8641, 0.5355], ["Hf", 0.4645, 0.7848, 0.7749], ["La", 0.1768, 0.1335, 0.6221], ["O", 0.3604, 0.3671, 0.9858], ["Hf", 0.9475, 0.956, 0.5382], ["O", 0.2144, 0.887, 0.6611], ["O", 0.429, 0.4397, 0.7803], ["O", 0.5167, 0.698, 0.9522], ["O", 0.0099, 0.0178, 0.8919], ["O", 0.1559, 0.4924, 0.5514], ["O", 0.9272, 0.1419, 0.5231], ["O", 0.2339, 0.3853, 0.6435], ["Hf", 0.613, 0.162, 0.9177], ["La", 0.0697, 0.3614, 0.8133], ["O", 0.4849, 0.1793, 0.7707], ["O", 0.818, 0.7737, 0.7779], ["La", 0.0716, 0.3115, 0.512], ["Hf", 0.0815, 0.445, 0.6106], ["O", 0.8846, 0.3612, 0.8587], ["O", 0.0989, 0.9692, 0.7654], ["La", 0.1417, 0.697, 0.7996], ["O", 0.8342, 0.8105, 0.8725], ["O", 0.9098, 0.5106, 0.585], ["Hf", 0.5569, 0.4768, 0.7368], ["O", 0.7777, 0.9792, 0.5607], ["O", 0.1227, 0.3957, 0.7366], ["O", 0.7306, 0.5483, 0.9501], ["La", 0.3053, 0.2907, 0.7349], ["La", 0.8263, 0.57, 0.8578], ["O", 0.8028, 0.2086, 0.6032], ["O", 0.0385, 0.749, 0.9539], ["O", 0.3725, 0.5301, 0.9068], ["O", 0.6431, 0.0516, 0.6458], ["O", 0.5988, 0.3427, 0.9241], ["La", 0.7406, 0.4102, 0.6256], ["Hf", 0.1305, 0.6604, 0.5269], ["Hf", 0.1104, 0.0425, 0.8276], ["Hf", 0.9424, 0.1921, 0.8918], ["O", 0.7036, 0.4521, 0.7743], ["La", 0.8799, 0.5488, 0.7351], ["O", 0.0177, 0.6353, 0.8812], ["O", 0.2186, 0.0402, 0.9598], ["O", 0.7043, 0.2125, 0.4771], ["Hf", 0.5556, 0.5205, 0.926], ["O", 0.3173, 0.0084, 0.5921], ["O", 0.5869, 0.8258, 0.8246], ["Hf", 0.7517, 0.1887, 0.5402], ["O", 0.959, 0.387, 0.6622], ["O", 0.1774, 0.5112, 0.9617], ["O", 0.078, 0.2745, 0.5813], ["Hf", 0.8291, 0.0439, 0.6311], ["O", 0.5115, 0.907, 0.7222], ["O", 0.0331, 0.7028, 0.727], ["O", 0.8956, 0.1128, 0.686], ["Hf", 0.4038, 0.4925, 0.8418], ["La", 0.2546, 0.2125, 0.9243], ["La", 0.5974, 0.7632, 0.6662], ["O", 0.1125, 0.2503, 0.8742], ["O", 0.0145, 0.2239, 0.9519], ["La", 0.4014, 0.8644, 0.8773], ["O", 0.9002, 0.3085, 0.7554], ["La", 0.7904, 0.5703, 0.5233], ["O", 0.6336, 0.6189, 0.449], ["O", 0.761, 0.6017, 0.6688], ["O", 0.3703, 0.8633, 0.4482], ["La", 0.6091, 0.1011, 0.7175], ["O", 0.0663, 0.8595, 0.835], ["O", 0.212, 0.5148, 0.8455], ["O", 0.7618, 0.7797, 0.484], ["O", 0.5049, 0.8836, 0.6038], ["O", 0.8697, 0.3779, 0.9861], ["O", 0.7611, 0.1553, 0.8777], ["O", 0.397, 0.7021, 0.6496], ["O", 0.3889, 0.302, 0.8547], ["La", 0.2764, 0.9726, 0.7258], ["O", 0.2674, 0.0468, 0.8667], ["La", 0.9288, 0.9002, 0.7297], ["O", 0.001, 0.9416, 0.4774], ["Hf", 0.0061, 0.8306, 0.8956], ["O", 0.5975, 0.3491, 0.6884], ["O", 0.968, 0.5527, 0.8011], ["La", 0.7596, 0.2453, 0.8072], ["O", 0.7103, 0.3691, 0.5451], ["O", 0.515, 0.07, 0.8734], ["O", 0.3797, 0.9422, 0.8015], ["O", 0.2949, 0.7602, 0.7457], ["O", 0.8176, 0.8733, 0.662], ["Hf", 0.3186, 0.8289, 0.6117], ["Hf", 0.395, 0.1357, 0.826], ["O", 0.2769, 0.2756, 0.485], ["La", 0.9061, 0.7122, 0.6197], ["O", 0.467, 0.1706, 0.9604], ["Hf", 0.7522, 0.885, 0.8198], ["O", 0.9965, 0.9966, 0.5991], ["O", 0.38, 0.2377, 0.5946], ["O", 0.3764, 0.8731, 0.9827], ["O", 0.8746, 0.3712, 0.4511], ["O", 0.4803, 0.4659, 0.4803], ["O", 0.4221, 0.1644, 0.6708], ["O", 0.2009, 0.6972, 0.4708], ["O", 0.3836, 0.6806, 0.8228], ["O", 0.098, 0.6202, 0.6325], ["Hf", 0.1868, 0.5965, 0.9056], ["O", 0.2279, 0.1704, 0.7935], ["La", 0.4724, 0.329, 0.5338], ["La", 0.2326, 0.6213, 0.69], ["O", 0.219, 0.7706, 0.8953], ["O", 0.5555, 0.6597, 0.7352], ["O", 0.3932, 0.4679, 0.6982], ["O", 0.5271, 0.4332, 0.603]]}, "structure_after_r2scan": {"lattice_angstrom": [[10.88, 0.0, 0.0], [0.0, 10.88, 0.0], [0.0, 0.0, 31.334]], "sites_fractional": [["Si", 0.0369, 0.016, 0.4323], ["Si", 0.2395, 0.2298, 0.435], ["Si", 0.9736, 0.4785, 0.4341], ["Si", 0.2711, 0.7654, 0.4295], ["Si", 0.4805, 0.9665, 0.4364], ["Si", 0.7647, 0.2667, 0.4327], ["Si", 0.5357, 0.5344, 0.4369], ["Si", 0.7392, 0.7526, 0.4359], ["Si", 0.1271, 0.3746, 0.393], ["Si", 0.3836, 0.1225, 0.3941], ["Si", 0.136, 0.8794, 0.3872], ["Si", 0.3855, 0.6245, 0.3912], ["Si", 0.6307, 0.3849, 0.3915], ["Si", 0.8789, 0.1214, 0.3936], ["Si", 0.6242, 0.8768, 0.3899], ["Si", 0.8774, 0.6328, 0.3933], ["Si", 0.0005, 0.2494, 0.3482], ["Si", 0.2583, 0.0066, 0.346], ["Si", 0.0033, 0.7528, 0.3476], ["Si", 0.2526, 0.5008, 0.3488], ["Si", 0.503, 0.2537, 0.3492], ["Si", 0.7523, 0.0022, 0.348], ["Si", 0.5029, 0.75, 0.3461], ["Si", 0.7542, 0.5066, 0.3472], ["Si", 0.125, 0.125, 0.3038], ["Si", 0.375, 0.375, 0.3038], ["Si", 0.125, 0.625, 0.3038], ["Si", 0.375, 0.875, 0.3038], ["Si", 0.625, 0.125, 0.3038], ["Si", 0.875, 0.375, 0.3038], ["Si", 0.625, 0.625, 0.3038], ["Si", 0.875, 0.875, 0.3038], ["Si", 0.0, 0.0, 0.2604], ["Si", 0.25, 0.25, 0.2604], ["Si", 0.0, 0.5, 0.2604], ["Si", 0.25, 0.75, 0.2604], ["Si", 0.5, 0.0, 0.2604], ["Si", 0.75, 0.25, 0.2604], ["Si", 0.5, 0.5, 0.2604], ["Si", 0.75, 0.75, 0.2604], ["Si", 0.125, 0.375, 0.217], ["Si", 0.375, 0.125, 0.217], ["Si", 0.125, 0.875, 0.217], ["Si", 0.375, 0.625, 0.217], ["Si", 0.625, 0.375, 0.217], ["Si", 0.875, 0.125, 0.217], ["Si", 0.625, 0.875, 0.217], ["Si", 0.875, 0.625, 0.217], ["Si", 0.0, 0.25, 0.1736], ["Si", 0.25, 0.0, 0.1736], ["Si", 0.0, 0.75, 0.1736], ["Si", 0.25, 0.5, 0.1736], ["Si", 0.5, 0.25, 0.1736], ["Si", 0.75, 0.0, 0.1736], ["Si", 0.5, 0.75, 0.1736], ["Si", 0.75, 0.5, 0.1736], ["Si", 0.125, 0.125, 0.1302], ["Si", 0.375, 0.375, 0.1302], ["Si", 0.125, 0.625, 0.1302], ["Si", 0.375, 0.875, 0.1302], ["Si", 0.625, 0.125, 0.1302], ["Si", 0.875, 0.375, 0.1302], ["Si", 0.625, 0.625, 0.1302], ["Si", 0.875, 0.875, 0.1302], ["Si", 0.0011, 0.0031, 0.0865], ["Si", 0.2457, 0.2475, 0.0881], ["Si", 0.9998, 0.5019, 0.086], ["Si", 0.2459, 0.7503, 0.0852], ["Si", 0.504, 0.9954, 0.087], ["Si", 0.7436, 0.2533, 0.0869], ["Si", 0.4968, 0.5028, 0.0849], ["Si", 0.7461, 0.7505, 0.0854], ["Si", 0.1142, 0.3617, 0.0436], ["Si", 0.3703, 0.1174, 0.0479], ["Si", 0.1247, 0.8803, 0.0412], ["Si", 0.3659, 0.6227, 0.0395], ["Si", 0.6203, 0.3759, 0.0407], ["Si", 0.8664, 0.1252, 0.0454], ["Si", 0.6161, 0.8676, 0.0391], ["Si", 0.8758, 0.6299, 0.0421], ["Si", 0.9593, 0.2663, 0.9992], ["Si", 0.2746, 0.9835, 0.9987], ["Si", 0.9714, 0.7848, 0.9996], ["Si", 0.2556, 0.4657, 0.0023], ["Si", 0.468, 0.2573, 0.0041], ["Si", 0.7602, 0.9877, 0.0014], ["Si", 0.4688, 0.7631, 0.9929], ["Si", 0.7676, 0.4884, 0.0001], ["O", 0.0061, 0.5223, 0.4834], ["O", 0.7137, 0.6923, 0.5659], ["O", 0.7671, 0.0276, 0.7724], ["O", 0.1714, 0.1524, 0.6919], ["O", 0.9837, 0.1479, 0.8217], ["Hf", 0.4023, 0.3547, 0.6368], ["O", 0.5635, 0.1378, 0.5562], ["O", 0.545, 0.9898, 0.4817], ["O", 0.9738, 0.7395, 0.5383], ["O", 0.5925, 0.544, 0.8624], ["O", 0.711, 0.0569, 0.9589], ["Hf", 0.4694, 0.0828, 0.6067], ["O", 0.1251, 0.1329, 0.4491], ["O", 0.8655, 0.8873, 0.9874], ["Hf", 0.0159, 0.2533, 0.7013], ["O", 0.2451, 0.7402, 0.5585], ["La", 0.5877, 0.8436, 0.5321], ["Hf", 0.4699, 0.7818, 0.7724], ["La", 0.1297, 0.0841, 0.6188], ["O", 0.3646, 0.3634, 0.9868], ["Hf", 0.9094, 0.9197, 0.5249], ["O", 0.2009, 0.8846, 0.6567], ["O", 0.4573, 0.4361, 0.777], ["O", 0.5049, 0.7001, 0.9473], ["O", 0.0223, 0.0104, 0.8868], ["O", 0.1499, 0.4817, 0.5491], ["O", 0.9124, 0.118, 0.5176], ["O", 0.2304, 0.4154, 0.6402], ["Hf", 0.6256, 0.1607, 0.9158], ["La", 0.0824, 0.3531, 0.8108], ["O", 0.4914, 0.1688, 0.7666], ["O", 0.8374, 0.7736, 0.7781], ["La", 0.0671, 0.292, 0.5115], ["Hf", 0.072, 0.4403, 0.6068], ["O", 0.8877, 0.3618, 0.8508], ["O", 0.0981, 0.9407, 0.7663], ["La", 0.14, 0.6951, 0.7939], ["O", 0.8533, 0.814, 0.8666], ["O", 0.9001, 0.4993, 0.5826], ["Hf", 0.5824, 0.4761, 0.7334], ["O", 0.7478, 0.9738, 0.556], ["O", 0.1353, 0.388, 0.7306], ["O", 0.7159, 0.5498, 0.9566], ["La", 0.3246, 0.2875, 0.7336], ["La", 0.8287, 0.571, 0.8428], ["O", 0.8016, 0.1951, 0.5984], ["O", 0.0236, 0.7489, 0.953], ["O", 0.3775, 0.5024, 0.9028], ["O", 0.6329, 0.0452, 0.6411], ["O", 0.6068, 0.3419, 0.9181], ["La", 0.7377, 0.3943, 0.6243], ["Hf", 0.1272, 0.6482, 0.5224], ["Hf", 0.126, 0.0291, 0.8255], ["Hf", 0.9548, 0.1844, 0.8898], ["O", 0.7276, 0.4702, 0.7745], ["La", 0.8967, 0.5286, 0.7258], ["O", 0.0289, 0.6328, 0.8745], ["O", 0.2298, 0.0601, 0.9579], ["O", 0.6928, 0.2141, 0.4739], ["Hf", 0.5604, 0.5187, 0.9229], ["O", 0.3032, 0.0053, 0.5907], ["O", 0.5984, 0.8265, 0.8186], ["Hf", 0.7417, 0.1744, 0.536], ["O", 0.9591, 0.3783, 0.6604], ["O", 0.1813, 0.4921, 0.958], ["O", 0.073, 0.2622, 0.5819], ["Hf", 0.814, 0.0255, 0.6227], ["O", 0.5056, 0.9064, 0.7185], ["O", 0.0341, 0.6964, 0.7202], ["O", 0.9228, 0.0956, 0.6722], ["Hf", 0.416, 0.4905, 0.8371], ["La", 0.284, 0.2271, 0.9192], ["La", 0.5918, 0.7605, 0.6645], ["O", 0.1147, 0.2799, 0.881], ["O", 0.9833, 0.2062, 0.9527], ["La", 0.3897, 0.8514, 0.8765], ["O", 0.9164, 0.2897, 0.7509], ["La", 0.7871, 0.5498, 0.5197], ["O", 0.6412, 0.6422, 0.4534], ["O", 0.7531, 0.591, 0.6662], ["O", 0.3721, 0.8642, 0.4488], ["La", 0.619, 0.1046, 0.7128], ["O", 0.1362, 0.848, 0.8428], ["O", 0.2253, 0.5105, 0.8369], ["O", 0.7801, 0.8144, 0.4823], ["O", 0.4926, 0.8813, 0.6], ["O", 0.8666, 0.3807, 0.9879], ["O", 0.7734, 0.1516, 0.8748], ["O", 0.3881, 0.697, 0.6463], ["O", 0.3936, 0.2974, 0.8465], ["La", 0.2772, 0.9636, 0.7245], ["O", 0.2762, 0.0537, 0.8655], ["La", 0.9303, 0.8889, 0.7238], ["O", 0.0164, 0.9326, 0.4744], ["Hf", 0.0207, 0.8184, 0.8939], ["O", 0.6552, 0.3347, 0.6976], ["O", 0.9832, 0.5422, 0.7929], ["La", 0.7741, 0.2446, 0.8041], ["O", 0.7117, 0.3598, 0.5423], ["O", 0.5231, 0.072, 0.8721], ["O", 0.3798, 0.9372, 0.7986], ["O", 0.2998, 0.7483, 0.7422], ["O", 0.8019, 0.8636, 0.6595], ["Hf", 0.3106, 0.8228, 0.6086], ["Hf", 0.4072, 0.1249, 0.8231], ["O", 0.2769, 0.2805, 0.4825], ["La", 0.8978, 0.7075, 0.614], ["O", 0.4832, 0.1769, 0.9602], ["Hf", 0.7623, 0.8898, 0.8165], ["O", 0.965, 0.949, 0.5896], ["O", 0.362, 0.2371, 0.5884], ["O", 0.375, 0.8788, 0.9808], ["O", 0.872, 0.3687, 0.4508], ["O", 0.4956, 0.4856, 0.4833], ["O", 0.4359, 0.1827, 0.6658], ["O", 0.203, 0.6934, 0.468], ["O", 0.3922, 0.681, 0.8216], ["O", 0.0817, 0.6144, 0.6312], ["Hf", 0.192, 0.571, 0.9009], ["O", 0.2356, 0.1547, 0.7888], ["La", 0.4689, 0.3252, 0.5292], ["La", 0.231, 0.607, 0.6861], ["O", 0.2381, 0.7393, 0.9065], ["O", 0.5635, 0.6609, 0.7326], ["O", 0.4209, 0.4499, 0.6938], ["O", 0.5263, 0.4242, 0.5999]]}, "definitions": "The barrier for holes is the channel's valence edge less the insulator's, and that for electrons is the insulator's conduction edge less the channel's. By our own rule, the glass's valence edge passes over one filled level for every 20 anions, which in oxides usually puts it 0.2 to 0.7 eV under the highest, and with nitrogen can put it further. Its conduction edge passes over up to as many empty levels that are spread over fewer than ten atoms.", "run_times": ["r²SCAN and HSE06 on the channel's crystal in our DFT code (8 atoms): 26 s on 16 vCPUs (Intel Xeon).", "melt, quench and vibrations of the glass with PET-MAD, 6 runs (99 atoms): 818 to 2,254 s each on 4 vCPUs (AMD EPYC, Intel Xeon).", "r²SCAN relaxation of the glass in our DFT code, 6 runs (99 atoms): 129 to 934 s each on 16 vCPUs (AMD EPYC, Intel Xeon).", "levels of the glass in our DFT code, once with HSE06 and twice with dielectric-dependent PBE0, 6 runs (99 atoms): 466 to 1,230 s each on 16 vCPUs (AMD EPYC, Intel Xeon).", "melt and quench of the insulator on the channel with PET-MAD, 10 runs (214 atoms): 467 to 1,202 s each on 16 vCPUs (AMD EPYC, Intel Xeon).", "r²SCAN relaxation of the stack in our DFT code, 10 runs (214 atoms): 199 to 460 s each on 16 vCPUs (AMD EPYC, Intel Xeon)."]}